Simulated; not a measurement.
{"formula": "AuAsOS", "space_group": "P2_1", "property": "point defect", "of": {"defect": "Se on As's site", "site": ["As", "2a", 0.452, 0.3899, 0.7046]}, "method": {"name": "DD-RSH-CAM supercell at one k-point, with the atoms held where r²SCAN left them after a search in PBEsol, and corrected for its size", "program": "VASP 6.6.1, with our DFT code for the band gap and the permittivities, and pydefect 0.10.1 for the correction", "known_error": "Seventeen donors' levels were 0.19 eV from measured ones on average, but the six deeper than 0.1 eV were 0.4 off and the worst 1.7."}, "notes": ["Charges from +1 to −1 were calculated, in a supercell of 64 atoms whose images lie 11.3 Å apart. There, at one mean-value k-point, away from Γ, VASP relaxed twelve defect structures with PBEsol, and then, with r²SCAN, the best at each charge that the defect held. A relaxation stops, often at its first step in the second functional, once it is predicted to gain under 4 meV more in the first or 8 meV in the second, and that gain is counted. One that runs out of steps may have up to 50 meV left. The size correction (after Kumagai and Oba) uses a static permittivity of 6.1 to 8.6 by axis. Of two sites it is on the one that is lowest at a charge of +1, by 0.39 eV in PBEsol. Its other charges were started only there, and on another site its levels may differ.", "Only the nearest neighbours are listed, so longer bonds may be left out.", "The remaining notes are on the crystal's structure and ground state.", "In our tests on compounds of Rh, Ir, Pd, Pt or Au with oxygen or a halogen, the gap in r²SCAN was typically 30 to 50% narrower than HSE06's, which may itself be too wide.", "With spin–orbit coupling a gap in r²SCAN is usually too narrow, so it needn't be nearer the real one than the gap without."], "caution": "Some of these results are doubtful; see the notes after them.", "structure": {"cell": {"a": 6.607, "b": 4.559, "c": 12.325, "beta": 98.16}, "sites": [["Au", "2a", 0.0544, 0, 0.1866], ["Au", "2a", 0.3406, 0.2102, -0.0003], ["As", "2a", 0.0335, 0.7502, 0.5926], ["As", "2a", 0.452, 0.3899, 0.7046], ["O", "2a", 0.0804, -0.077, 0.466], ["O", "2a", 0.2971, 0.6286, 0.6151], ["S", "2a", 0.2229, 0.2003, 0.8141], ["S", "2a", 0.3598, 0.2465, 0.1874]], "relaxed_in": "r²SCAN", "starting_structure": "a calculated one from the Open Quantum Materials Database"}, "values": {"host_band_gap_eV": 3.56, "stable_charges": [1, 0, -1], "transition_levels": [{"charges": "+1/0", "above_valence_band_eV": 1.46, "below_conduction_band_eV": 2.1}, {"charges": "0/-1", "above_valence_band_eV": 1.77, "below_conduction_band_eV": 1.79}]}, "ground_state": {"method": "r²SCAN", "program": "our DFT code", "energy_above_hull_meV_per_atom": 65, "magnetic_order": "none"}, "notes_on_the_results": {"notes": ["VASP then ran DD-RSH-CAM on four of the defect's structures and on the perfect cell, with the atoms held. Those are the states that were stable in r²SCAN or might become so, and the hybrid hasn't tested any other charge. The valence-band top is the perfect cell's highest level, moved by r²SCAN's step from its k-point to the true top, and the gap of 3.6 eV is DD-RSH-CAM's by our DFT code. These values leave out spin–orbit coupling, which narrows the ground state's gap by 0.14 eV. DD-RSH-CAM's share of exact exchange falls from 100% at short range to 19% at long range, which is the inverse of the crystal's electronic permittivity, and is half way between at 0.4 Å. Where a band edge is made of d levels whose shell isn't full, DD-RSH-CAM's gap can be far too wide: by 1 to 3 eV in the monoxides from MnO to NiO (Liu et al., 2020, J. Phys.: Condens. Matter 32, 015502). In our tests it is 0.7 eV too wide in TiO₂, whose shell is empty, and in LiCoO₂, whose cobalt has no moment, it is 6.5 eV where HSE06 gives 4.2.", "As the Fermi level rises through the gap, the defect's charge goes from +1 to 0, then −1. (+1/0) lies 1.46 eV above the valence-band top and 2.10 eV below the conduction-band bottom. (0/−1) lies 1.77 eV above the valence-band top and 1.79 eV below the conduction-band bottom.", "Counting from the valence-band top, the study from r²SCAN's energies, in HSE06's gap of 2.9 eV, has (+1/0) unsettled at 0.70 eV; (0/−1) at 1.52 eV. That puts (0/−1) 1.35 eV below HSE06's conduction-band bottom. That study's energy at a charge of 0 isn't plain r²SCAN's, whose self-interaction tends to spread a carrier. The trapped hole's energy is taken from its orbital, as calculated in the same structure without that carrier.", "At a charge of +1, it has 1 O at 1.73 Å and 2 S at 2.30 Å, where As had 1 O at 1.77 Å and 2 S at 2.34 Å. At a charge of 0, with one unpaired electron and 80% of the atoms' spin on one Se and two S, it has 1 O at 1.77 Å and 2 S at 2.47 to 2.51 Å, where As had 1 O at 1.77 Å and 2 S at 2.34 Å, and lies 0.7 Å off the site, and one S atom has moved 0.7 Å away from the defect's site. At a charge of −1, it has 1 O at 1.84 Å and 2 S at 2.50 to 2.60 Å, where As had 1 O at 1.77 Å and 2 S at 2.34 Å, and lies 1.2 Å off the site, and one S atom has moved 0.9 Å away from the defect's site.", "At a charge of +1, DD-RSH-CAM leaves a force of 1.2 eV/Å, net of any in the perfect cell, on an atom, so that state might gain up to some tenths of an eV by relaxing. With self-interaction taken out, the study in r²SCAN traps a hole 1.52 eV from the valence-band top, at a charge of 0. Methods can differ by half an eV or more on such a carrier, even on one structure.", "At a charge of −1 at least one starting structure didn't settle, or rearranged the whole cell, and is left out.", "The remaining notes are on the crystal's structure and ground state.", "The crystal's relaxation moved far from the starting structure."]}, "run_times": {"this_property": ["Our DFT code, r²SCAN DFPT permittivity and Born charges with their ground state (16 atoms, 40 k-points, further k-points of its own for the field's response): 42 s on 16 vCPUs (Intel Xeon).", "Our DFT code, RPA@r²SCAN dielectric matrix at one q-point with its ground state (16 atoms, 2 k-points, 1,533 empty bands, 150 eV screening cutoff): 80 s on 16 vCPUs (Intel Xeon).", "Our DFT code, DD-RSH-CAM single point (16 atoms, 32 k-points): 3.7 min on 16 vCPUs (Intel Xeon).", "Our DFT code, DD-RSH-CAM's screened stand-in single point with band energies (16 atoms, 32 k-points, bands at 6 k-points): 5.4 min on 16 vCPUs (Intel Xeon).", "Our DFT code, r²SCAN single point (16 atoms, 32 k-points): 29 s on 4 vCPUs (Intel Xeon).", "Our DFT code, HSE06 single point with band energies (16 atoms, 32 k-points, bands at 6 k-points): 2.5 min on 16 vCPUs (AMD EPYC).", "Our DFT code, r²SCAN single point with band energies (16 atoms, 70 k-points, bands at 4 k-points): 69 s on 4 vCPUs (Intel Xeon).", "Our DFT code, r²SCAN DFPT Γ-point phonons, permittivity and Born charges with their ground state (16 atoms, 40 k-points, further k-points of its own for the field's response): 53 s on 16 vCPUs (AMD EPYC).", "pydefect, finite-size charge corrections, 21 runs: 1 to 4 s each on 4 vCPUs, summing to 53 s.", "Its runs, timed or not, include those on the perfect crystal, and the semilocal search for the defect's structures."]}}